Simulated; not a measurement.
{"formula": "As2SeS2", "space_group": "P2_1/c", "property": "point defect", "of": {"defect": "Se vacancy"}, "method": {"name": "HSE06 supercell at one k-point, with the atoms held where r²SCAN+rVV10 left them after a search in PBEsol, and corrected for its size", "program": "VASP 6.6.1, with our DFT code for the band gap and the permittivities, and pydefect 0.10.1 for the correction", "known_error": "Seven anion vacancies' levels were 0.5 eV from measured ones on average."}, "notes": ["Charges from +2 to −2 were calculated, in a supercell of 60 atoms whose images lie 9.5 Å apart. There, at one mean-value k-point, away from Γ, VASP relaxed 13 defect structures with PBEsol, and then, with r²SCAN+rVV10, the best at each charge that the defect held. A relaxation stops, often at its first step in the second functional, once it is predicted to gain under 4 meV more in the first or 8 meV in the second, and that gain is counted. One that runs out of steps may have up to 50 meV left. The size correction (after Kumagai and Oba) uses a static permittivity of 7.8 to 15.4 by axis.", "The remaining notes are on the crystal's structure and ground state.", "The gap in r²SCAN+rVV10 is typically 20 to 30% too narrow, by our tests."], "caution": "The crystal's structure or ground state is in some doubt; see the notes after the results.", "values": {"host_band_gap_eV": 1.79, "stable_charges": [2, 0, -1], "further_charges_may_be_stable": true, "transition_levels": [{"charges": "+2/0", "above_valence_band_eV": 0.77, "below_conduction_band_eV": 1.02}, {"charges": "0/-1", "above_valence_band_eV": 1.43, "below_conduction_band_eV": 0.36}]}, "structure": {"cell": {"a": 4.483, "b": 9.459, "c": 11.922, "beta": 107.48}, "sites": [["As", "4e", 0.053, 0.1288, 0.2786], ["As", "4e", 0.288, 0.673, 0.9832], ["Se", "4e", 0.1803, 0.0825, 0.6633], ["S", "4e", 0.0603, 0.7044, 0.5987], ["S", "4e", 0.3688, 0.6313, 0.3831]], "relaxed_in": "r²SCAN+rVV10", "starting_structure": "a calculated one from the Materials Project"}, "ground_state": {"method": "r²SCAN+rVV10", "program": "our DFT code", "energy_above_hull_meV_per_atom": 20, "magnetic_order": "none"}, "notes_on_the_results": {"notes": ["VASP then ran HSE06 on five of the defect's structures and on the perfect cell, with the atoms held. Those are the states that were stable in r²SCAN or might become so, and the hybrid hasn't tested any other charge. The valence-band top is the perfect cell's highest level, moved by r²SCAN's step from its k-point to the true top, and the gap of 1.8 eV is HSE06's by our DFT code.", "As the Fermi level rises through the gap, the defect's charge goes from +2 to 0, then −1. (+2/0) lies 0.77 eV above the valence-band top and 1.02 eV below the conduction-band bottom. It takes more than one electron at once, but there the charge +1 lies 0.05 eV higher, so near that a negative U isn't shown. (0/−1) lies 1.43 eV above the valence-band top and 0.36 eV below the conduction-band bottom.", "Counting from the valence-band top, the study from r²SCAN+rVV10's energies, in the same gap, has (+2/0) at 0.70 eV; (0/−1) at 1.34 eV.", "At a charge of +2, its 2 nearest As (at first 2.45 Å away) move about 0.6 Å outwards. At a charge of 0, its 2 nearest As (at first 2.45 Å away) move about 0.3 Å inwards. At a charge of −1, with one unpaired electron and 68% of the atoms' spin on two As, its 2 nearest As (at first 2.45 Å away) move about 0.25 Å inwards.", "The remaining notes are on the crystal's structure and ground state.", "The crystal's relaxation moved far from the starting structure.", "The crystal lies 20 meV per atom above another structure of this formula, one from our own calculations in space group P2_1/c too but with its atoms arranged differently."]}, "run_times": {"this_property": ["Our DFT code, r²SCAN single point (20 atoms, 20 k-points): 13 s on 4 vCPUs (AMD EPYC).", "Our DFT code, r²SCAN single point (20 atoms, 84 k-points): 14 s on 16 vCPUs (AMD EPYC).", "Our DFT code, r²SCAN single point with band energies, 2 runs (20 atoms, 20 k-points): 9 s (bands at 19 k-points) and 15 s (bands at 63 k-points) on 16 vCPUs (AMD EPYC).", "Our DFT code, HSE06 single point with band energies (20 atoms, 45 k-points, bands at 2 k-points): 3.9 min on 32 vCPUs (AMD EPYC).", "Our DFT code, r²SCAN single point with band energies (20 atoms, 48 k-points, bands at 4 k-points): 9 s on 16 vCPUs (AMD EPYC).", "Our DFT code, r²SCAN DFPT Γ-point phonons, permittivity and Born charges with their ground state (20 atoms, 48 k-points, further k-points of its own for the field's response): 2.5 min on 16 vCPUs (AMD EPYC).", "pydefect, finite-size charge corrections, 18 runs: 2 to 3 s each on 4 vCPUs (AMD EPYC), summing to 44 s.", "Its runs, timed or not, include those on the perfect crystal, and the semilocal search for the defect's structures."]}}